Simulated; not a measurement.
{"formula": "TiO2", "space_group": "P4_2/mnm", "property": "relaxed structure and ground state", "method": {"name": "PBE0", "program": "dft", "in_general": "The crystal is relaxed with density functional theory in a plane-wave PAW code, using PBE0, a hybrid functional with a quarter of exact exchange, with spin. DFT starts from a learned potential's guess (PET-MAD or PET-OMat) where that lies near the starting structure, and from the starting structure too where the guess goes far. A few collinear magnetic orders are tried wherever a moment survives, and the relaxation keeps the starting symmetry unless such an order lowers it. All this is at 0 K, for perfectly ordered crystals, without zero-point energy, spin–orbit coupling, a Hubbard U or long-range dispersion forces. Here r²SCAN relaxes each crystal first and searches its magnetic orders. PBE0 then relaxes it again on a coarser k-mesh, and its energy is corrected to the usual mesh by the change that r²SCAN shows between the two. In HSE06, where we tested it, that leaves an error of about 2 meV per atom in an insulator, and up to 20 in a metal. Where both functionals give a crystal no moments and a gap of over 0.15 eV, and r²SCAN shows that the coarser mesh displaces its structure, that is corrected in the same way."}, "values": {"volume_Å3_per_atom": 10.29, "density_g_per_cm3": 4.3, "band_gap_eV": 4.2, "least_direct_gap_eV": 4.2, "magnetic_order": "none"}, "structure": {"cell": {"a": 4.579, "c": 2.944}, "sites": [["Ti", "2a", 0, 0, 0], ["O", "4f", 0.3053, 0.3053, 0]], "relaxed_in": "PBE0", "starting_structure": "a measured one from the Crystallography Open Database", "before_relaxation": {"space_group": "P4_2/mnm", "cell": {"a": 4.592, "c": 2.957}, "sites": [["Ti", "2a", 0, 0, 0], ["O", "4f", 0.305, 0.305, 0]]}}, "measured": ["Measured at 300 K: a = 4.592 Å and c = 2.957 Å (Swope et al., American Mineralogist 80, 448, 1995; COD 9001681). The relaxed volume is 1.0% smaller. In the measured cell, the relaxed fractional coordinates put every atom within 0.01 Å of its measured place."], "notes_on_the_results": {"notes": ["Relaxed TiO₂: space group P4_2/mnm, 6 atoms in the primitive cell, 10.29 Å³ per atom, 4.30 g/cm³", "Neighbours: Ti has 6 O (4 at 1.94 and 2 at 1.98 Å) [TiO₆ octahedron, angles 81 to 99°]. O has 3 Ti (2 at 1.94 and 1 at 1.98 Å). The shortest Ti–Ti distance is 2.94 Å.", "Formation energy: −3.200 eV per atom, from ω-Ti (space group P6/mmm; PBE0 puts this form 12 meV per atom lower than hcp Ti) and O₂ molecules.", "Magnetism: no moments.", "r²SCAN had relaxed the crystal to 10.40 Å³ per atom.", "Band gap (PBE0): 4.20 eV, direct, at Γ. On this structure r²SCAN's gap is 2.27 eV, and direct."]}, "run_times": {"this_calculation": ["r²SCAN single point, 4 runs (6 atoms): from 2 s (108 k-points) to 5 s (144 k-points, spin-polarised) on 4 vCPUs (Intel Xeon), summing to 14 s.", "r²SCAN relaxation (6 atoms, 144 k-points, 4 steps): 5 s on 4 vCPUs (Intel Xeon).", "PBE0 relaxation (6 atoms, 108 k-points, 5 steps): 87 s on 16 vCPUs (Intel Xeon).", "r²SCAN single point with band energies, 2 runs (6 atoms, 144 k-points): 2 s (bands at 13 k-points) and 5 s (bands at 106 k-points) on 4 vCPUs (Intel Xeon).", "PBE0 single point with band energies (6 atoms, 200 k-points, bands at 3 k-points): 54 s on 16 vCPUs (Intel Xeon).", "Together these used 39 vCPU-minutes."]}}